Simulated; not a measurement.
{"property": "adsorption energy", "adsorbate": "AlMe2(OiPr)", "adsorbate_name": "isopropoxodimethylaluminium", "adsorbate_formula": "C5H13AlO", "surface": "bare rutile SnO₂(110)", "series": ["Adsorption of compounds of Al on bare rutile SnO₂(110), changing the ligands", "Adsorption of AlMe2(OiPr) on bare oxides, changing the oxide", "Adsorption of AlMe2(OiPr) on rutile SnO₂(110), changing how the surface is ended"], "definition": "The energy of the slab with one adsorbate, less those of the relaxed clean slab and the free adsorbate, so that a negative one means binding. It has no zero-point, thermal or spin–orbit term.", "method": "Plane-wave PAW DFT, with a dipole correction and Gaussian smearing of 0.01 eV, extrapolated to none. r²SCAN+rVV10 relaxed the slabs at a cutoff of 570 eV with the Γ point. rev-vdW-DF2, RPBE-D3 and HSE06-D3 are self-consistent single points on those structures, at 510 eV. D3 is the dftd3 library's, with zero damping for RPBE and Becke–Johnson damping for HSE06. The free adsorbate is in a box, at Γ, relaxed from a conformer that the learned potential OrbMol chose. The DFT code's cutoffs are the middle of a smooth edge, and its single points have its search for lower electronic states. The slab's runs have no spin, and that with the adsorbate was tested for a magnetic state. This state may have a partly filled band, so it and the clean slab also had single points with a Γ-centred 3×3 mesh. Those move its energy in r²SCAN+rVV10 only by 0.01 eV (0% of the first value), and the first mesh's values are kept.", "slab": "The slab was cut from the bulk crystal, with 4 trilayers, of which the lowest 2 are held. Its back is bare and relaxed. Its cell has 96 O and 48 Sn, and one adsorbate on one side, which is 0.78 per nm².", "search": "The learned potential PET-MAD with D3 and another learned potential proposed poses from 240 starts and 48 further moves. DFT took a few steps in 13 trials, and went on to relax 5. The search was for the whole molecule, and didn't look for its reactions, whose products may lie much lower. Starts were put in contact, so a barrier may lie between the gas and a structure here.", "known_errors": "Against 25 measured energies of small molecules on bare MgO, TiO₂ and ZnO, r²SCAN+rVV10 passed our check. It missed them by 0.12 eV on average (20% of their mean), always binding too strongly, and changes between like cases by 0.08 eV (23%). The other methods' errors in the energies were 9% in rev-vdW-DF2, 17% in RPBE-D3, 24% in HSE06-D3 and 19% in ωB97M-V. None of those adsorbates had Al, so this case counts as unchecked. In 76 adsorptions of molecules on silicon and, less often, its oxide and nitride, mostly weak ones, the mean differences from our values corrected to CCSD(T) were 8% (0.05 eV) for r²SCAN+rVV10, 10% for rev-vdW-DF2, 12% for ωB97M-V, 15% for RPBE-D3 and 17% for HSE06-D3. In 70 random cases, two searches that were at least as thorough as this one differed by over 0.05 eV in five (by up to 1.2 eV, or about 50%), and in a sixth only one of them found a minimum with the molecule whole. So a lower structure is missed in a few per cent or more. In 25 cases, 1.3 to 2 times the area moved the energy by 0.02 eV on average (1%), and 0.19 at most. In 27 cases on nine crystalline faces, a slab half as thick again moved it by 0.01 eV on average (1%) and 0.08 at most, but on rutile TiO₂(110) the thickness moved it by up to 0.3 eV (12%).", "notes": ["Binding on this face changes with the number of layers. On the bare slab, split water is bound about 0.1 eV (6%) more weakly than with five or six.", "The energies count from a single molecule, but its vapour can be largely dimers or larger clusters, from which it would bind less strongly."], "doubts": ["Some of these results are doubtful; see the notes after them."], "adsorption_energy_eV": {"r²SCAN+rVV10": -3.59, "rev-vdW-DF2": -3.03, "RPBE-D3": -2.78, "HSE06-D3": -3.6}, "agreement": "The 4 functionals agree on the sign. They span 0.82 eV, or 23% of r²SCAN+rVV10's value.", "lower_product_from_another_start": {"about": "So in r²SCAN+rVV10 the whole adsorbate is at best metastable. The barrier to this wasn't calculated and may be high, and other products may lie lower.", "mesh": "This state may have a partly filled band, so it and the clean slab also had single points with a Γ-centred 3×3 mesh. Those raise its energy in r²SCAN+rVV10 by 0.89 eV (17% of the first value), and give the values here. A rise from filling a band belongs to this coverage, and would be smaller for a more dilute adsorbate.", "binding": "It is split into C4H10AlO (bonded to the surface's O and Sn) and CH3 (bonded to the surface's O). Within the adsorbate 1 Al–C bond opened.", "energy_from_the_same_zero_eV": {"r²SCAN+rVV10": -4.3, "rev-vdW-DF2": -4.47, "RPBE-D3": -3.97, "HSE06-D3": null}, "why_null": {"HSE06-D3": "It was run only on the first mesh, which is too coarse for this state."}, "the_same_on_the_first_mesh_which_is_too_coarse_eV": {"r²SCAN+rVV10": -5.19, "rev-vdW-DF2": -5.36, "RPBE-D3": -4.86, "HSE06-D3": -5.07}}, "log10_of_the_desorption_rate_per_s": {"about": "Only an estimate, which takes the binding energy for the barrier. Its prefactor of 1e16 per second is assumed, and could be off by two or three powers of ten. Each 0.1 eV of error in the energy is about another, and r²SCAN+rVV10 mostly binds too strongly, so the true rate is probably higher, and may lie outside the range. A reaction may come first.", "150 °C": {"r²SCAN+rVV10": -27, "range_over_the_functionals": [-27, -17]}, "300 °C": {"r²SCAN+rVV10": -16, "range_over_the_functionals": [-16, -8]}}, "in_r²SCAN+rVV10": {"geometry": {"about": "A bond here is a distance within 0.4 Å of the sum of two covalent radii, or 0.3 Å with H.", "binding": "Its Al is bonded to 1 O of the surface; its O is bonded to 1 Sn of the surface.", "bonds_to_the_surface": {"adsorbate Al (which had bonds to 2 C and 1 O) to surface O (which had bonds to 2 Sn)": {"ang": [1.84], "bond_index_ICOBI": [0.53]}, "adsorbate O (which had bonds to 1 C and 1 Al) to surface Sn (which had bonds to 5 O)": {"ang": [2.1], "bond_index_ICOBI": [0.47]}}, "height_of_its_lowest_O_over_the_outermost_O_ang": 0.7, "its_most_changed_bonds_free_and_adsorbed_ang": {"Al–O": [[1.698, 1.899]], "C–O": [[1.416, 1.473]], "Al–C": [[1.94, 1.959], [1.949, 1.956]]}, "largest_move_in_the_slab_but_for_H_ang": {"O": 0.25}, "shortest_distance_to_its_periodic_images_ang": 5.01}, "parts_of_the_energy_eV": {"straining_the_slab": 0.68, "straining_the_adsorbate": 1.33, "between_its_periodic_images_without_the_slab": -0.01, "joining_the_two_in_those_shapes": -5.59}, "rVV10's_term_within_the_whole_eV": -0.64, "bader_charges_e": {"net_on_the_adsorbate's_atoms": 0.2, "at_its_closest_bonds_before_and_after": {"adsorbate Al (which had bonds to 2 C and 1 O)": [2.4, 2.46], "surface O (which had bonds to 2 Sn)": [-1.22, -1.43], "adsorbate O (which had bonds to 1 C and 1 Al)": [-1.43, -1.32], "surface Sn (which had bonds to 5 O)": [2.53, 2.6]}}, "dipole_of_the_free_adsorbate_debye": 0.88, "shift_of_the_vacuum_level_on_adsorption_eV": -0.38, "structure": {"about": "In Å, from the slab's nearest atom, with z along the outward normal.", "cell_ang": [[11.709, 0.0, 0.0], [4.018, 10.997, 0.0], [0.0, 0.0, 37.0]], "adsorbate": ["Al -0.68 0.82 1.50", "C 0.86 1.18 2.66", "H 0.60 1.70 3.59", "H 1.68 1.72 2.19", "H 1.26 0.20 2.96", "C -2.22 -0.11 2.27", "H -2.05 -1.18 2.44", "H -3.14 -0.04 1.68", "H -2.44 0.34 3.25", "C 0.01 4.22 1.59", "C -1.40 3.64 1.47", "C -2.06 3.41 2.81", "O -1.39 2.38 0.70", "H -0.03 5.31 1.52", "H 0.67 3.82 0.81", "H 0.50 3.93 2.52", "H -2.04 4.32 0.92", "H -3.07 3.02 2.68", "H -1.49 2.72 3.44", "H -2.13 4.37 3.33"], "nearest_atoms_of_the_slab": ["O 0.00 0.00 0.00", "Sn -1.75 2.55 -1.36", "O -3.70 5.35 0.00", "O 2.73 1.69 -0.01", "O -1.16 4.54 -1.36", "Sn 0.85 4.42 -1.57", "O -1.10 7.15 0.01", "O -2.45 -2.05 -0.02", "O 0.32 2.47 -1.51", "Sn -2.39 6.24 -1.20", "O -2.40 0.58 -1.37", "O 2.88 4.32 -1.30", "O -3.82 2.67 -1.25", "O 1.44 6.36 -1.27", "Sn -1.21 -1.11 -1.25", "Sn 1.48 0.78 -1.24", "Sn -4.41 0.75 -1.55", "Sn -5.01 4.40 -1.16", "O -5.00 -1.19 -1.27", "Sn 0.21 8.07 -1.16"]}}, "orbital_levels_from_the_vacuum_eV": {"about": "A thin slab's edges differ from a thick crystal's, and may be those of either face. An empty level within 1.2 eV of the vacuum is left out.", "r²SCAN+rVV10": {"clean_slab_over_the_whole_zone": {"highest_filled": -7.83, "lowest_empty": -6.4}, "free_adsorbate": {"highest_filled": -6.43}, "with_the_adsorbate_on_the_mesh": {"highest_filled": -6.26, "lowest_empty": -5.99, "shares_of_those_on_the_adsorbate": [0.97, 0.01]}}, "HSE06": {"clean_slab_over_the_whole_zone": {"highest_filled": -8.64, "lowest_empty": -6.22}, "free_adsorbate": {"highest_filled": -7.13}, "with_the_adsorbate_on_the_mesh": {"highest_filled": -6.85, "lowest_empty": -5.84, "shares_of_those_on_the_adsorbate": [0.98, 0.01]}}}, "notes_on_the_results": {"doubts": ["With the adsorbate the slab has little or no gap in r²SCAN+rVV10, so the energy may depend more than usual on the cell, the mesh and the functional.", "In the product from another start the highest filled level lies on the slab, and in HSE06 is 1.9 eV above that of the clean one, when both are counted from the vacuum on the slab's far side. That is close to the clean one's gap on the relaxations' mesh (2.4 eV), given that a transfer of charge also shifts the bands. So electrons have probably gone into the slab's conduction band. That energy may then depend more than usual on the coverage and the functional, and a self-trapped state, which could be lower, wasn't searched for."]}, "runs_below": "They are those on the slab with its adsorbate, and any that ran out of memory. The references' had like inputs, and are left out with their warnings. The first steps were stopped after six on purpose, which the DFT code can call a failure.", "run_times": ["run in the DFT code that needed more memory, 2 runs: 39 to 1,148 s each on 8 vCPUs (AMD EPYC, Intel Xeon).", "relaxations with a learned potential, and not DFT (164 atoms): 74 s on one shared H100.", "search for poses with the learned potential PET-MAD-S 1.6.0 and D3 (164 atoms): 1,589 s on 16 vCPUs (Intel Xeon).", "r²SCAN+rVV10 first steps from several poses in the DFT code, 4 runs (164 atoms): 319 to 1,130 s each on 8 vCPUs (AMD EPYC, Intel Xeon).", "r²SCAN+rVV10 relaxation, 5 runs (164 atoms): 97 to 1,286 s each on 8 vCPUs (AMD EPYC, Intel Xeon).", "r²SCAN+rVV10 single point, 4 runs (164 atoms): 128 to 513 s each on 16 vCPUs (AMD EPYC, Intel Xeon).", "rev-vdW-DF2 and RPBE single points, 2 runs (164 atoms): 137 to 180 s each on 8 vCPUs (AMD EPYC, Intel Xeon).", "HSE06 single point, 2 runs (164 atoms): 701 to 910 s each on 8 vCPUs (AMD EPYC, Intel Xeon).", "ωB97M-V single point (164 atoms): 1,140 s on 16 vCPUs (AMD EPYC).", "rev-vdW-DF2 single point (164 atoms): 116 s on 16 vCPUs (AMD EPYC).", "RPBE single point (164 atoms): 217 s on 16 vCPUs (Intel Xeon)."]}